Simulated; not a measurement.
{"material": "amorphous W₈₀Si₂₀", "nominal_atomic_percent": {"Si": 20.0, "W": 80.0}, "how_its_cells_were_made": "The learned potential PET-MAD-S 1.6 cooled 6 melts of about 100 atoms (starting temperature 3100 to 3500 K) at 34 to 38 K/ps, with its pressure corrected to DFT's, to 45% of their starting temperature, and then to 300 K in a few ps. VASP, in r²SCAN at one k-point, without spin, then relaxed each glass's atoms and volume at 0 K. So fast a quench leaves more disorder than a real glass has, and the composition may really crystallise or unmix.", "cell": "Number 4 of 6. One cell's values scatter about the glass's.", "atoms_in_the_cell": {"Si": 20, "W": 80}, "structure": {"method": "A learned potential's quench, relaxed in r²SCAN by VASP.", "cubic_cell_side_angstrom": 11.6, "positions_angstrom": {"Si": [[8.59, 8.97, 6.89], [4.83, 7.79, 8.78], [10.95, 1.16, 4.35], [1.75, 3.49, 1.4], [1.0, 9.34, 3.9], [7.15, 0.18, 7.54], [10.7, 6.05, 5.2], [1.68, 8.93, 6.2], [10.18, 8.86, 10.57], [10.61, 0.36, 8.49], [7.57, 0.84, 1.25], [5.09, 3.08, 6.67], [1.66, 10.49, 9.54], [8.48, 8.34, 4.45], [5.3, 4.68, 2.68], [0.09, 5.49, 9.65], [7.67, 4.08, 7.49], [9.21, 0.82, 10.72], [4.12, 6.53, 1.31], [6.0, 8.8, 3.63]], "W": [[2.86, 4.96, 3.03], [6.9, 5.17, 0.77], [8.57, 10.25, 9.05], [5.31, 10.96, 0.73], [10.25, 4.57, 7.44], [6.25, 9.23, 10.34], [8.3, 10.16, 0.12], [3.92, 3.68, 8.84], [2.65, 2.03, 6.44], [7.17, 10.5, 5.2], [3.35, 1.12, 1.95], [1.6, 6.89, 4.67], [7.25, 6.32, 3.45], [9.04, 4.91, 10.06], [10.88, 2.69, 9.57], [9.09, 3.98, 4.87], [9.22, 5.18, 1.89], [8.44, 6.3, 6.43], [10.01, 0.32, 1.59], [5.73, 2.41, 1.03], [0.15, 5.15, 2.82], [1.85, 7.85, 1.95], [8.5, 2.0, 8.55], [6.06, 8.17, 1.2], [11.26, 11.1, 10.72], [5.58, 5.55, 7.72], [11.08, 4.07, 0.23], [8.58, 1.09, 3.77], [1.84, 1.31, 9.01], [4.1, 10.73, 9.86], [6.32, 4.76, 5.26], [4.54, 2.74, 4.19], [3.81, 1.6, 10.94], [11.24, 9.47, 1.3], [7.34, 2.08, 5.78], [7.32, 7.54, 8.54], [5.52, 9.9, 7.67], [4.79, 1.23, 8.41], [0.59, 11.29, 5.81], [9.5, 11.31, 6.38], [8.62, 7.98, 1.93], [2.82, 11.01, 7.28], [1.75, 3.55, 10.45], [8.21, 7.35, 11.0], [5.59, 6.19, 10.44], [11.22, 2.07, 6.76], [5.1, 0.55, 5.91], [1.05, 8.22, 10.63], [3.7, 8.36, 11.25], [10.8, 8.49, 5.74], [3.78, 9.72, 2.54], [0.9, 1.42, 0.42], [6.37, 7.81, 5.92], [2.88, 6.05, 9.26], [10.81, 6.74, 0.33], [2.6, 8.57, 8.44], [1.72, 2.51, 3.72], [8.43, 2.97, 0.09], [4.27, 9.58, 5.3], [0.85, 6.64, 7.33], [1.77, 5.84, 0.3], [4.08, 4.28, 0.14], [10.83, 7.56, 3.14], [7.6, 10.35, 2.62], [6.67, 0.69, 10.29], [0.71, 4.22, 5.37], [3.26, 4.74, 5.94], [5.84, 0.69, 3.29], [10.1, 10.26, 3.79], [7.4, 3.26, 2.97], [3.71, 7.2, 6.44], [10.05, 7.24, 8.68], [6.3, 3.42, 10.0], [1.3, 3.92, 7.92], [0.92, 11.49, 2.72], [4.39, 6.93, 3.82], [10.78, 2.68, 2.43], [11.36, 9.48, 8.15], [2.98, 0.1, 4.39], [2.3, 10.57, 0.36]]}}, "density": {"method": "The volume that VASP's r²SCAN gave after the learned potential's quench.", "known_error": "Against 31 measured amorphous metals it was 3% high on average, and its root-mean-square error in a change was 9%.", "g_per_cm3": 16.2}, "resistivity": {"method": "Calculated by the Kubo–Greenwood formula, in r²SCAN without spin, by our plane-wave PAW DFT code, at 500 eV on a shifted 3×3×3 mesh. The formula's delta function is broadened to a half-width of 0.1 eV at 1/e of its height. The conductivity is averaged over the axes. The structure is VASP's relaxed one, with no thermal motion, so the temperature enters only by the Fermi function. Spin–orbit coupling, localisation beyond the cell, and a real sample's impurities, voids and surfaces are left out.", "known_error": "It narrowly missed our bar on 93 measured amorphous metals with under 40% of Mn, Fe and Co. It was about 10% low on average, and the root-mean-square error of the logarithm was 26% (32% among films), against 53% for one constant. By a split made afterwards, the 71 that are based on transition metals give 21% against 28%, with 83% of clearly different pairs in the right order, where our bar is 85%. All ten that measure over 300 µΩ cm came out at 0.4 to 0.7 of that. Only one of the 93 held nitrogen, and none was a boride or phosphide of an early transition metal.", "at_300_k_microohm_cm": 161.0, "at_other_broadenings_microohm_cm": {"0.05 eV": 178.0, "0.2 eV": 161.0, "0.4 eV": 154.0}, "notes_on_the_results": {"cautions": ["Among the checked alloys that were calculated at 100 to 200 µΩ cm, one constant did as well as this method (22%), so a small difference from another such alloy may not be real."]}}, "density_of_states": {"method": "Our sums over the same levels, in r²SCAN without spin, by our plane-wave PAW DFT code, each broadened by exp(−x²/s²) with s = 0.15 eV, and counting both spins.", "known_error": "It wasn't checked against measurements. A measured Sommerfeld coefficient is larger than the bare one, by the electrons' coupling to vibrations and spins.", "at_the_fermi_level_per_ev_and_atom": 0.54}, "run_times": ["r²SCAN ground state and Kubo–Greenwood sums in our DFT code (100 atoms): 256 s on 16 vCPUs (AMD EPYC)."]}